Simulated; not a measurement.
{"reaction": "Mg(tBu)2 → MgH(tBu) + Me2C=CH2", "what": "β-Hydride elimination from tBu in bis(tert-butyl)magnesium, in the gas", "ligands": {"tBu": "tert-butyl"}, "about": "Each species is calculated as one uncharged molecule in vacuum, in its lowest form found, whatever its form in a real solid, liquid or vapour. Molecules are chosen to fill series, and some have never been made.", "series": ["β-Hydride elimination from tBu in M(tBu)2, in the gas", "β-Hydride elimination from X in MgX2, in the gas"], "method": {"program": "The DFT code, in Gaussian basis sets, with all electrons and scalar relativity (X2C).", "structures": "Shapes, conformers and spins were searched with the learned potential OrbMol-v2. The lowest few of each spin were then relaxed in PBE0-D3(BJ), which also gave the harmonic vibrations. That used x2c-TZVPPall on C and H, and the energies' basis on other atoms.", "energies": "Single points on those structures, each with a search for lower electronic states, in x2c-TZVPPall (quadruple zeta from K on) with added diffuse functions, and with no counterpoise correction. Open shells are unrestricted, and so is a singlet where that lowers it. Each species has the spin that is lowest in ωB97M-V, which is the main method. ωB97M(2) is a double hybrid.", "CCSD(T)": "On restricted Hartree–Fock orbitals, in x2c-TZVPPall, plus MP2's change on going to x2c-QZVPPall with added diffuse functions. Hf to Hg instead have cc-pwCVTZ-PP and cc-pwCVQZ-PP, with core potentials. The valence is correlated, with any shells just under it, and the rest is frozen. It isn't extrapolated to a complete basis.", "thermal_terms": "An ideal gas at 1 bar, of rigid rotors with PBE0-D3(BJ)'s unscaled harmonic vibrations. The entropy of modes under about 100 cm⁻¹ is damped by Grimme's formula. Only one conformer counts, so entropies and free energies of floppy molecules are rough. All the methods share these terms, and the spin–orbit shift.", "charges_and_bond_orders": "Intrinsic charges and spin populations come from the DFT code's own form of intrinsic atomic orbitals, and bond orders are Wiberg–Mayer indices in similar orbitals.", "spin_orbit_coupling": "Only degenerate radicals' first-order lowering is counted, from their PBE0 orbitals, or for a free atom from the DFT code's built-in PBE atom."}, "check_against_measurements": "This kind of step is unchecked, as the check had no such case. On 16 measured enthalpies of reductive elimination (of H2, CH4, SiH4 or a halogen, mostly from groups 13 and 14), ωB97M-V is off by a mean of 11 kJ/mol (3.7%), and passes the marks that were set beforehand.", "check_of_the_search": "Of 139 random reactions that were searched again, with 2.5 times the effort and other random starts, 0 of 263 species and 2 of 32 saddles came out over 4 kJ/mol lower. The largest fall in a barrier was 41 kJ/mol (13%). The reaction enthalpies moved by a mean of 0.1 kJ/mol (0.04%). That leaves out 1 whose repeat hadn't ended.", "products_less_reactants": {"enthalpy_at_298_K_kJ_per_mol": {"ωB97M-V": 57.4, "PBE0-D3(BJ)": 70.2, "r²SCAN-D4": 60.2, "ωB97M(2)": 62.0, "CCSD(T)": 62.3}, "agreement": "The 5 values agree on its sign. They span 13 kJ/mol, or 22% of ωB97M-V's.", "its_parts_kJ_per_mol": {"ωB97M-V electronic energy": 74.2, "spin–orbit shift": 0.0, "PBE0-D3(BJ) zero-point energy": -17.1, "heating to 298 K": 0.3}, "PBE0-D3(BJ)_entropy_at_298_K_J_per_mol_K": 166, "ωB97M-V_Gibbs_energy_at_1_bar_kJ_per_mol": {"298 K": 8, "500 K": -29, "700 K": -65}, "D3(BJ)_dispersion's_part_of_PBE0's_value_kJ_per_mol": 10.7}, "barrier": {"path": "One step, in the reactant's spin, in which a hydrogen moves from the ligand's β carbon to the centre, through a four-membered ring. No other mechanism was searched, and one may be faster.", "search": "It's the lowest found in 24 tries with the learned potential OrbMol-v2, refined in PBE0-D3(BJ). Only the potential's own saddle, which lies close by, was followed downhill to both sides.", "check_against_measurements": "This reaction counts as unchecked, as the check had too few cases like it. A check on 9 measured activation energies (of β-hydride elimination from alkyls of B, Al and Ga, and of the decay of SiH4, Si2H6 and GeH4) missed its marks, as only 5 gave a saddle in PBE0. With ωB97M-V added for such saddles, 9 of the same cases give one, and ωB97M-V is off by a mean of 10 kJ/mol (6.3%), and most on Si2H6, whose saddle lies under its products. Its changes between like molecules are 83% off, and too few are clear for a verdict.", "from_the_separate_reactants_to_the_saddle_without_tunnelling": {"enthalpy_at_298_K_kJ_per_mol": {"ωB97M-V": 136.8, "PBE0-D3(BJ)": 126.2, "r²SCAN-D4": 112.6, "ωB97M(2)": 143.9, "CCSD(T)": 139.3}, "agreement": "The 5 values agree on its sign. They span 31 kJ/mol, or 23% of ωB97M-V's.", "its_parts_kJ_per_mol": {"ωB97M-V electronic energy": 150.8, "spin–orbit shift": 0.0, "PBE0-D3(BJ) zero-point energy": -13.6, "heating to 298 K": -0.4}, "PBE0-D3(BJ)_entropy_at_298_K_J_per_mol_K": 14, "ωB97M-V_Gibbs_energy_at_1_bar_kJ_per_mol": {"298 K": 133, "500 K": 130, "700 K": 127}, "D3(BJ)_dispersion's_part_of_PBE0's_value_kJ_per_mol": -3.4}, "saddle_in_PBE0-D3(BJ)": {"imaginary_wavenumber_cm⁻¹": 874, "breaking": [{"bond": "C–H", "length_Å": 1.592, "order": 0.47}, {"bond": "Mg–C", "length_Å": 2.221, "order": 0.09}], "forming": [{"bond": "Mg–H", "length_Å": 1.807, "order": 0.13}], "moving_hydrogen's_intrinsic_charge_e": -0.38, "centre's_intrinsic_charge_e": 1.48, "atoms_Å": "Mg 0.000 0.000 0.000; C -1.840 -2.283 0.517; C -1.955 -0.788 0.237; C -2.740 -0.132 1.364; C -2.707 -0.593 -1.075; H -1.304 -2.818 -0.273; H -1.333 -2.493 1.464; H -2.841 -2.741 0.585; H -2.257 -0.259 2.337; H -2.881 0.941 1.204; H -3.746 -0.577 1.444; H -2.848 0.463 -1.324; H -2.199 -1.066 -1.922; H -3.712 -1.043 -1.015; C 0.680 1.079 -2.761; C 1.321 0.127 -1.782; C 2.123 0.636 -0.743; C 1.546 -1.282 -2.272; H 1.317 1.248 -3.641; H 0.495 2.062 -2.318; H -0.277 0.709 -3.142; H 2.942 0.037 -0.359; H 2.333 1.701 -0.705; H 1.497 0.713 0.718; H 1.953 -1.931 -1.490; H 0.627 -1.751 -2.638; H 2.261 -1.314 -3.107"}}, "rates": {"method": "Transition-state theory for this one path, with no tunnelling or recrossing. It's capped where the step or its reverse would outrun the collisions of hard spheres 5 Å across. It's the forward rate alone, in the high-pressure limit, so a small molecule at a reactor's pressure can be far slower, and a surface far faster. The rates aren't checked against measurements, and an error of 10 kJ/mol changes one 8-fold at 300 °C. The methods share their entropies, whose error can be tenfold too, and isn't in the spread.", "200 °C": {"log10_of_the_rate_per_s": {"ωB97M-V": -1.4, "PBE0-D3(BJ)": -0.2, "r²SCAN-D4": 1.3, "ωB97M(2)": -2.2, "CCSD(T)": -1.7}, "spread_across_methods_in_powers_of_ten": 3.4, "in_ωB97M-V": {"set_by": "the saddle", "ΔH_kJ_per_mol": 136, "log10_of_the_prefactor_of_exp(−ΔH/RT)_per_s": 13.7}}, "300 °C": {"log10_of_the_rate_per_s": {"ωB97M-V": 1.3, "PBE0-D3(BJ)": 2.3, "r²SCAN-D4": 3.5, "ωB97M(2)": 0.7, "CCSD(T)": 1.1}, "spread_across_methods_in_powers_of_ten": 2.8, "in_ωB97M-V": {"set_by": "the saddle", "ΔH_kJ_per_mol": 136, "log10_of_the_prefactor_of_exp(−ΔH/RT)_per_s": 13.8}}, "400 °C": {"log10_of_the_rate_per_s": {"ωB97M-V": 3.3, "PBE0-D3(BJ)": 4.1, "r²SCAN-D4": 5.1, "ωB97M(2)": 2.7, "CCSD(T)": 3.1}, "spread_across_methods_in_powers_of_ten": 2.4, "in_ωB97M-V": {"set_by": "the saddle", "ΔH_kJ_per_mol": 136, "log10_of_the_prefactor_of_exp(−ΔH/RT)_per_s": 13.8}}}, "species": [{"species": "Mg(tBu)2", "name": "bis(tert-butyl)magnesium", "formula": "C8H18Mg", "spin": "singlet", "starts_relaxed": {"by the learned potential": 32, "by DFT, until clearly higher": 1}, "in_PBE0-D3(BJ)": {"bonds_to_the_centre": [{"ligand": "tBu", "count": 2, "distances_Å": {"Mg–C": 2.13}, "bond_order": 0.45, "relaxed_force_constant_N_per_m": 134, "ligand's_intrinsic_charge_e": -0.66}], "angles_degrees": {"C–Mg–C": [180]}, "centre's_charge_e": {"intrinsic": 1.33, "Bader": 1.5}, "dipole_moment_D": 0.01, "highest_filled_level_eV": -5.45, "orbital_gap_eV": 4.63, "zero_point_energy_kJ_per_mol": 626.5, "entropy_at_298_K_J_per_mol_K": 467, "strongest_harmonic_infrared_bands_[cm⁻¹,km/mol]": [[219, 59], [1495, 54], [2950, 644], [3045, 174], [3083, 197]], "atoms_Å": "Mg 0.000 0.000 0.000; C -1.573 -1.868 1.771; C -1.808 -0.604 0.950; C -2.314 0.495 1.878; C -2.881 -0.894 -0.095; H -1.237 -2.710 1.159; H -0.833 -1.721 2.564; H -2.506 -2.190 2.265; H -1.603 0.731 2.675; H -2.534 1.425 1.346; H -3.251 0.185 2.373; H -3.123 -0.016 -0.703; H -2.595 -1.699 -0.779; H -3.820 -1.210 0.389; C 1.565 1.805 -1.848; C 1.810 0.595 -0.952; C 2.858 0.966 0.093; C 2.355 -0.544 -1.807; H 2.500 2.117 -2.344; H 1.202 2.674 -1.290; H 0.842 1.598 -2.643; H 3.800 1.274 -0.393; H 2.544 1.803 0.724; H 3.106 0.129 0.754; H 2.584 -1.438 -1.219; H 1.663 -0.840 -2.601; H 3.294 -0.243 -2.303"}}, {"species": "MgH(tBu)", "name": "(tert-butyl)hydridomagnesium", "formula": "C4H10Mg", "spin": "singlet", "starts_relaxed": {"by the learned potential": 24, "by DFT, until clearly higher": 1}, "in_PBE0-D3(BJ)": {"bonds_to_the_centre": [{"ligand": "H", "count": 1, "distances_Å": {"Mg–H": 1.712}, "bond_order": 0.54, "relaxed_force_constant_N_per_m": 144, "ligand's_intrinsic_charge_e": -0.6}, {"ligand": "tBu", "count": 1, "distances_Å": {"Mg–C": 2.123}, "bond_order": 0.41, "relaxed_force_constant_N_per_m": 139, "ligand's_intrinsic_charge_e": -0.68}], "angles_degrees": {"C–Mg–H": [180]}, "centre's_charge_e": {"intrinsic": 1.28, "Bader": 1.52}, "dipole_moment_D": 0.23, "highest_filled_level_eV": -5.91, "orbital_gap_eV": 5.34, "zero_point_energy_kJ_per_mol": 326.2, "entropy_at_298_K_J_per_mol_K": 344, "strongest_harmonic_infrared_bands_[cm⁻¹,km/mol]": [[321, 369], [1592, 364], [2954, 260], [3046, 96], [3083, 101]], "atoms_Å": "Mg 0.000 0.000 0.000; H -0.417 -0.978 1.342; C 1.615 2.194 -1.298; C 0.509 1.210 -1.669; C -0.708 2.001 -2.138; C 0.999 0.340 -2.822; H 2.535 1.692 -0.981; H 1.881 2.823 -2.164; H 1.319 2.876 -0.495; H -1.533 1.354 -2.453; H -1.093 2.676 -1.368; H -0.451 2.629 -3.008; H 1.262 0.962 -3.694; H 1.895 -0.233 -2.565; H 0.240 -0.371 -3.163"}}, {"species": "Me2C=CH2", "name": "isobutene", "formula": "C4H8", "smiles": "C=C(C)C", "spin": "singlet"}], "run_times": ["search over shapes, conformers and spins, with the learned potential OrbMol-v2, 3 runs (12 to 27 atoms): 18 to 131 s each on 4 vCPUs (AMD EPYC, Intel Xeon).", "PBE0-D3(BJ) relaxations and vibrations, in the DFT code (27 atoms): 456 s on 8 vCPUs (Intel Xeon).", "single points in four functionals, with PBE0's charges and bond orders, in the DFT code, 2 runs (27 atoms): 169 to 175 s each on 8 vCPUs (AMD EPYC).", "PBE0-D3(BJ) relaxations and vibrations, in the DFT code, 2 runs (12 to 15 atoms): 16 to 91 s each on 4 vCPUs (AMD EPYC).", "single points in four functionals, with PBE0's charges and bond orders, in the DFT code, 2 runs (12 to 15 atoms): 53 to 105 s each on 4 vCPUs (AMD EPYC).", "CCSD(T) in a triple-zeta basis, and MP2 in a quadruple-zeta one, in the DFT code, 2 runs (27 atoms): 25 to 28 s each on one H200.", "CCSD(T) in a triple-zeta basis, and MP2 in a quadruple-zeta one, in the DFT code (15 atoms): 76 s on 16 vCPUs (AMD EPYC).", "CCSD(T) in a triple-zeta basis, and MP2 in a quadruple-zeta one, in the DFT code (12 atoms): 16 s on 8 vCPUs (AMD EPYC).", "search for the saddle point, with the learned potential OrbMol-v2 (27 atoms): 1,110 s on 4 vCPUs (AMD EPYC).", "PBE0-D3(BJ) saddle search and vibrations, in the DFT code (27 atoms): 161 s on 8 vCPUs (AMD EPYC)."]}